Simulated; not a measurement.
{"formula": "K2ScF5", "space_group": "C2/m", "property": "band gap", "method": {"name": "HSE06, without phonons or spin–orbit coupling, but for the values that name the coupling", "program": "dft"}, "notes": ["Coordinates of k are in the reciprocal axes of the conventional cell."], "structure": {"cell": {"a": 13.201, "b": 5.881, "c": 7.407, "beta": 119}, "sites": [["K", "4i", 0.0246, 0, 0.7516], ["K", "4i", 0.334, 0, 0.7332], ["Sc", "4i", 0.3146, 0, 0.2274], ["F", "4e", 0.25, 0.25, 0], ["F", "4i", 0.1523, 0, 0.186], ["F", "4i", 0.4477, 0, 0.1712], ["F", "8j", 0.1351, 0.2535, 0.5674]], "relaxed_in": "r²SCAN", "starting_structure": "a guess, made by putting other elements into another crystal's structure, and relaxing or resizing it with learned potentials"}, "values": {"band_gap_eV": 9.24, "gap_type": "indirect", "valence_top_at": "zone-boundary point k = (0, 0, 0.5)", "conduction_bottom_at": "Γ", "least_direct_gap_eV": 9.28, "least_direct_gap_at": "zone-boundary point k = (1, 0, −0.5)", "band_gap_with_spin_orbit_eV": 9.24}, "ground_state": {"method": "r²SCAN", "program": "dft", "energy_above_hull_meV_per_atom": 0, "band_gap_eV": 7.45, "magnetic_order": "none"}, "notes_on_the_results": {"notes": ["Spin–orbit coupling doesn't change the gap in r²SCAN on this structure, and so is taken not to change HSE06's."], "on_the_method": {"known_error": "In our tests on 19 halides to which it gave over 6 eV, HSE06 was 2 eV narrower than the measured gap on average."}}, "run_times": {"this_property": ["HSE06 single point with band energies (16 atoms, 30 k-points, bands at 7 k-points): 26 s on 16 vCPUs (Intel Xeon).", "r²SCAN+SOC single point with band energies (16 atoms, 36 k-points, with a search for the band edges over many further k-points): 27 s on 16 vCPUs (Intel Xeon).", "Together these used 14 vCPU-minutes.", "Of these, the runs added for a study of the band edges with spin–orbit coupling (methods run: r²SCAN+SOC) used 7.2 vCPU-minutes.", "A calculation may also rest on runs that weren't added for it."]}}